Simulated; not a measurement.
{"step": "Ta(CH3O)* + H* → Ta* + CH3OH*", "face": "Al₃Ta(110)", "about": "Part of a network of reactions for the thermal atomic layer deposition of Al3Ta on itself. The slab was cut from the crystal at rev-vdW-DF2's lattice (a = 3.846, c = 8.550 Å), and is 8.1 Å thick, with its lowest 57% of atoms held and Al outermost. In rev-vdW-DF2 it had the lowest surface energy of 23 endings of 9 low-index faces that aren't polar, each in its smallest cell, at chemical potentials midway between those of the film's equilibria with its two neighbouring solids. In rev-vdW-DF2's tests of this slab with Cl, CO and an adatom, a finer k-mesh than the energies' moved an energy of adsorption by up to 0.01 eV (0.7%), a wider cell (where the site was the same) by 0.01 eV (0.6%), and more held layers by 0.04 eV (2.3%), where the percentages are of those energies' mean size.", "method": "Plane-wave PAW DFT in our DFT code. rev-vdW-DF2 made the structures and vibrations, from starts that learned potentials proposed, and r²SCAN+rVV10, optB88-vdW and RPBE are single points on those structures. optB88-vdW is close kin to rev-vdW-DF2, so their agreement shows little, and RPBE has no dispersion, so it binds large fragments too weakly. A star marks what is adsorbed. Each fragment is alone in its cell on a clean face, where a film that grows is crowded and rough. Energies are electronic, with no zero-point energy unless they say so. The slab is Al66Ta18, with its lowest 48 atoms held, in a cell of 1.40 nm² by 25 Å, with a dipole correction. Its k-mesh is 2×2 shifted for structures and 3×3 for energies, which are extrapolated from a Gaussian smearing of 0.2 eV. Each energy had a search for lower electronic states. rev-vdW-DF2's also tested for a magnet, and the other methods have spin only where it found one. Wavenumbers are with the slab held still, so by the reduced mass the stretch of a bond to one of its atoms is too low, by up to about half where that atom is much the lighter. Reactants and products are each at their lowest found, and apart, from runs that aren't among those timed here. Atoms count as bonded within 1.22 times the sum of their covalent radii plus 0.1 Å, and hollows of different stacking aren't told apart.", "search": "The learned potential PET-MAD began 18 scans and 40 guesses with the bonds half made, and refined the lowest, which it also tried at 24 other places. Another learned potential climbed from 32 copies of the lowest tops. DFT tried 3 of the lowest paths, and a lower one may exist. Moves between sites and conformers are taken to be faster than the step. One calculator jumped between all these structures, which is the likely cause of any warning on its trajectory's energy.", "known_errors": ["Against 15 barriers of small molecules on Ru, Rh, Ir and NiAl, derived from measurements (three are those of functionals that match molecular beams, one of them RPBE), the mean absolute error was 0.41 eV (46% of the mean size) in rev-vdW-DF2, 0.50 (55%) in r²SCAN+rVV10, 0.35 (39%) in optB88-vdW and 0.16 (18%) in RPBE. On average rev-vdW-DF2 put the 7 from the gas 0.56 eV (77%) too low, the 5 splittings on the surface 0.29 eV (31%) too low and the 3 recombinations 0.28 eV (22%) too high. In rev-vdW-DF2, 29 differences between them of over 0.2 eV (0.87 on average) were 58% off, and 86% had the right sign. So rev-vdW-DF2 missed our pass mark (0.2 eV and 25%, with differences under 50% off and 85% right in sign). RPBE met it. Trends between faces are barely tested. No measured case had a halogen, a precursor or a large ligand, or was on Mo or a silicide.", "In all 26 whole reactions that were checked against tabulated enthalpies (of metal halides, carbonyls and RuO₄), all four methods put the way from the gaseous precursor to the film too far uphill, by a mean 1.6 to 1.9 eV a molecule (47% to 57% of the mean size). Their spread doesn't show this error, and how it's shared among the steps is unknown.", "A random 162 steps were searched again on PET-MAD alone, about three times as hard and from another seed. In rev-vdW-DF2 its top was over 0.1 eV lower (about 14% of a typical barrier) in 24, and that much higher in 11. Only 10 of the lower ones were converged saddles that lead to the products, and those were at most 0.5 eV lower.", "As a test of the program alone, VASP made r²SCAN+rVV10 single points on the same structures for 1099 steps of smaller fragments without spin. Its barriers differed from our DFT code's by a mean 0.004 eV (0.6% of their mean size), and by at most 0.03."], "outcome": "On the lowest proposed path DFT couldn't converge this step's saddle, so the barrier is only an estimate, which may be too high or too low. The top is no stationary point: DFT relaxed it with its reacting coordinates held where PET-MAD's path was highest, and with springs on any other bond within the adsorbate that was about to part. Its distances from the slab were held too, as a first relaxation slid away from that point or was otherwise unsound. ", "reaction_energy_eV": {"rev-vdW-DF2": 1.39, "r²SCAN+rVV10": 1.58, "optB88-vdW": 1.45, "RPBE": 1.54, "range": "0.19 eV, 13% of their mean size (0.19 eV without RPBE)", "signs": "agree"}, "in_rev-vdW-DF2": {"apart": {"Ta(CH3O)*": "Ta to 5 Al", "H*": "H to 2 Al", "Ta*": "Ta to 6 Al and 1 Ta", "CH3OH*": "O to 1 Al"}, "at_the_top": {"bonds_to_the_slab_Å": {"Ta1–Ta(s)": [2.51], "Ta1–Al(s)": [2.6, 2.71, 2.82, 2.97, 3.08], "O6–Al(s)": [2.03]}, "own_bonds_Å": {"C2–H3": 1.1, "C2–H4": 1.1, "C2–H5": 1.1, "C2–O6": 1.45, "O6–H7": 0.99}, "bader_charge_e": -0.77, "bader_charges_e": {"Ta1": -0.58, "C2": 0.43, "H3": 0.03, "H4": 0.04, "H5": 0.03, "O6": -1.23, "H7": 0.52}, "work_function_eV": {"clean": 4.01, "with_it": 3.53}, "d_band_centre_of_the_bonded_atoms_when_clean_eV": 0.47, "largest_move_of_a_slab_atom_Å": 0.39, "wavenumbers_cm-1": "11 57 65 92 97 116 153 177 250 440 942 1007 1130 1225 1404 1437 1441 2941 3025 3048 3240"}}, "run_times": ["a search for a fragment's poses with the learned potential PET-MAD (90 atoms): 553 s on 16 vCPUs (AMD EPYC).", "a search for a step's saddles with the learned potential PET-MAD (91 atoms): 2,690 s on 16 vCPUs (AMD EPYC).", "rev-vdW-DF2 search for a saddle and its ends in our DFT code, with the learned potential PET-MAD choosing the steps, 3 runs (91 atoms): 1,072 to 3,649 s each on 16 vCPUs (AMD EPYC, Intel Xeon).", "rev-vdW-DF2 relaxation of a slab in our DFT code (84 atoms): 35 s on 16 vCPUs (AMD EPYC).", "rev-vdW-DF2 single point on a slab in our DFT code, with a search for lower electronic states, 3 runs (84 to 91 atoms): 18 to 1,109 s each on 16 vCPUs (AMD EPYC, Intel Xeon).", "r²SCAN+rVV10 single point on a slab in our DFT code, with a search for lower electronic states, 2 runs (84 to 91 atoms): 126 to 631 s each on 16 vCPUs (AMD EPYC, Intel Xeon).", "optB88-vdW single point on a slab in our DFT code, with a search for lower electronic states, 2 runs (84 to 91 atoms): 29 to 76 s each on 16 vCPUs (AMD EPYC, Intel Xeon).", "RPBE single point on a slab in our DFT code, with a search for lower electronic states, 2 runs (84 to 91 atoms): 28 to 39 s each on 16 vCPUs (AMD EPYC).", "searches for saddles and their ends with a learned potential, and not DFT (91 atoms): 48 s on one shared H100.", "rev-vdW-DF2 relaxation of a held top in our DFT code, with the learned potential PET-MAD choosing the steps, 2 runs (91 atoms): 76 to 297 s each on 16 vCPUs (AMD EPYC, Intel Xeon).", "rev-vdW-DF2 force constants of an adsorbate by finite differences in our DFT code, 2 runs (91 atoms): 233 to 694 s each on 16 vCPUs (AMD EPYC, Intel Xeon)."]}